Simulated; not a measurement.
{"material": "Cmcm YGe₃(001) on Pm-3m MgAg(111)", "family": "joints between two conductors", "design": {"substrate": "MgAg", "film": "YGe3", "fit": 1}, "method": "One abrupt interface between two stoichiometric slabs in vacuum, at 0 K, with the film strained to the substrate. Indices are on the axes of each space group's standard setting. Each crystal was relaxed beforehand in r²SCAN+rVV10 in VASP. The learned potential PET-MAD ranked its faces and endings, and with D3 chose the arrangement, and but for magnetic metals and some other magnets set the film's thinning and inner displacements and each slab's far face, which DFT holds as they are. r²SCAN+rVV10 in our DFT code (PAW, 480 eV, dipole correction) relaxed up to 6 Å on each side of the interface, and the same atoms of each slab alone, for up to three pairs of endings. The values are those of the pair with the highest work of separation less the cost of its two cuts, which is the potential's less what the bare slabs gain in DFT.", "check_against_measurements": {"summary": "The works were compared with published values for 30 pairs. The 6 pairs of solid elements, whose values rest on estimated surface energies, were 0.27 J/m² off (root mean square), but the 24 of a metal on a carbide, nitride or boride, mostly measured as liquid drops and then raised by 28% (the median by which the solid metals' calculated surface energies exceed their liquids' measured surface tensions), were 1.3 J/m² too high on average, and their differences hardly beat predicting none (1.15 against 1.26 J/m²). The work functions of 41 faces, nearly all of elements, were 0.31 eV off, and 0.11 eV too low on average. Works between other compounds, and the distance, are unchecked. About a fifth of the library was added after this comparison: most of its magnets, ordered alloys and semimetals, every crystal of over 24 atoms, and those with Pr, Nd or a noble gas.", "properties": {"work of separation": {"bar": "missed, with an error in a change of 1.18 J/m², against a bar of 0.45 and 1.44 for predicting no change", "least_change_taken_as_resolved": "1.45 J/m²"}, "contact potential": {"bar": "missed, with an error in a change of 0.41 eV, against a bar of 0.30 and 0.82 for predicting no change", "least_change_taken_as_resolved": "0.45 eV"}}}, "warnings": ["Nothing tests how far the two crystals would react in time, or whether this interface could be grown. Other faces, endings or oxygen contents can give very different values."], "caution": "Some of these results are doubtful; see the notes after them.", "substrate": {"formula": "MgAg", "space_group": "Pm-3m", "lattice_lengths_A": [3.286, 3.286, 3.286], "face": "(111)", "cells_in_the_ending": 1, "outer_planes_before_relaxing": "Ag, Mg at 0.9 Å, Ag at 1.9 Å, Mg at 2.8 Å", "on_the_relaxed_bare_face": "each element's outermost atom lies at a depth of 0.0 Å for Ag and 0.7 Å for Mg", "bare_work_function_eV": 3.91}, "film": {"formula": "YGe3", "space_group": "Cmcm", "lattice_lengths_A": [3.998, 21.045, 3.886], "face": "(001)", "cells_in_the_ending": 1, "outer_planes_before_relaxing": "YGe₃, YGe₃ at 1.9 Å", "on_the_relaxed_bare_face": "each element's outermost atom lies at a depth of 0.0 Å for Ge and 0.1 Å for Y", "note": "The lattice lengths are the unstrained crystal's, and the bare levels the strained film's.", "bare_work_function_eV": 4.17}, "fit": "3 cells of YGe₃(001) on 7 of MgAg(111), with [310] along [2-31], in 130.9 Å² and 170 atoms; the film is strained by +2.5% and +1.2% in the plane and −1.0% along its normal", "values": {"work_of_separation_J_per_m2": 1.77, "shortest_distance_across_A": 2.5, "contact_potential_eV": 0.27}, "standard_errors": {}, "definitions": {"work_of_separation_J_per_m2": "The energy to part the interface into two relaxed slabs, with the film still strained.", "shortest_distance_across_A": "The shortest distance between an atom of the substrate and one of the film.", "contact_potential_eV": "The film's work function less the substrate's, on the bare faces that join."}, "search": ["the learned potential PET-MAD, with D3's dispersion, relaxed 32 placings of 2 pairs of endings, and has a work of separation of 1.93 J/m² for this one", "MgAg ends, before relaxing and in one cell of its face, in Ag, Mg at 0.9 Å, Ag at 1.9 Å, Mg at 2.8 Å", "YGe₃ ends, before relaxing and in one cell of its face, in YGe₃, YGe₃ at 1.9 Å"], "other_endings": ["in the same DFT with MgAg ending in Mg, Ag at 0.9 Å, Mg at 1.9 Å, Ag at 2.8 Å, which ranks 0.21 J/m² behind: contact potential +0.75 eV and work of separation 1.55 J/m², with a bare work function of 3.43 eV for MgAg and Ge–Mg nearest across (its joined cell's furthest atom, of Mg, moved 1.07 Å)"], "bonding": "shortest distance across 2.50 Å (Ge–Ag, the film's atom first); contacts within 1.17 times their covalent radii and 0.7 Å of both atoms' shortest: Ge–Ag 11.5 per nm² at 2.50–3.06 Å, Ge–Mg 6.9 per nm² at 2.68–3.01 Å, Y–Ag 3.8 per nm² at 2.92–3.66 Å, Y–Mg 2.3 per nm² at 3.24–3.49 Å", "structure": {"cell_A": [[-2.323, 12.073, 0.0], [-9.294, -8.049, 0.0], [0.0, 0.0, 38.4]], "symbols": "Mg Ag Mg Ag Mg Ag Mg Ag Mg Ag Mg Ag Mg Ag Mg Ag Mg Ag Mg Ag Mg Ag Mg Ag Mg Ag Mg Ag Mg Ag Mg Ag Mg Ag Mg Ag Mg Ag Mg Ag Mg Ag Mg Ag Mg Ag Mg Ag Mg Ag Mg Ag Mg Ag Mg Ag Mg Ag Mg Ag Mg Ag Mg Ag Mg Ag Mg Ag Mg Ag Mg Ag Mg Ag Mg Ag Mg Ag Mg Ag Mg Ag Mg Ag Mg Ag Mg Ag Mg Ag Mg Ag Mg Ag Mg Ag Mg Ag Y Ge Ge Ge Y Ge Ge Ge Y Ge Ge Ge Y Ge Ge Ge Y Ge Ge Ge Y Ge Ge Ge Y Ge Ge Ge Y Ge Ge Ge Y Ge Ge Ge Y Ge Ge Ge Y Ge Ge Ge Y Ge Ge Ge Y Ge Ge Ge Y Ge Ge Ge Y Ge Ge Ge Y Ge Ge Ge Y Ge Ge Ge Y Ge Ge Ge", "substrate_atoms": 98, "positions_from_the_learned_potential_A": [[-6.97, -1.34, 7.33], [-4.64, -2.68, 8.29], [-6.97, -4.02, 9.12], [-6.97, -1.34, 10.12], [-4.65, -2.68, 11.07], [-6.97, -4.02, 11.98], [-6.97, -1.34, 12.92], [-4.65, -2.68, 13.87], [-6.85, -4.1, 14.91], [-6.94, -1.4, 15.87], [-4.68, -2.7, 16.75], [-7.05, -4.13, 17.8], [-6.72, -1.66, 18.95], [-4.55, -3.89, 19.38], [-9.29, 2.69, 7.33], [-6.97, 1.34, 8.29], [-9.29, 0.0, 9.12], [-9.29, 2.68, 10.12], [-6.97, 1.34, 11.07], [-9.3, 0.0, 11.98], [-9.29, 2.68, 12.92], [-6.97, 1.34, 13.87], [-9.28, -0.03, 14.83], [-9.29, 2.65, 15.69], [-6.97, 1.29, 16.54], [-9.17, -0.15, 17.72], [-9.27, 2.54, 18.51], [-6.94, 1.06, 19.14], [-4.64, 2.69, 7.33], [-2.32, 1.34, 8.29], [-4.65, 0.0, 9.12], [-4.65, 2.68, 10.12], [-2.32, 1.34, 11.07], [-4.65, 0.0, 11.98], [-4.65, 2.68, 12.92], [-2.32, 1.34, 13.87], [-4.64, -0.02, 14.8], [-4.7, 2.7, 15.68], [-2.35, 1.47, 16.55], [-4.61, 0.04, 17.6], [-4.63, 2.74, 18.61], [-2.38, 1.28, 19.14], [-6.97, 6.71, 7.33], [-4.64, 5.37, 8.29], [-6.97, 4.02, 9.12], [-6.97, 6.71, 10.12], [-4.65, 5.37, 11.07], [-6.97, 4.02, 11.98], [-6.97, 6.71, 12.92], [-4.65, 5.37, 13.87], [-6.99, 4.14, 14.85], [-7.04, 6.59, 16.84], [-4.56, 5.34, 16.55], [-7.02, 3.82, 17.64], [-8.41, 5.51, 19.54], [-5.26, 5.59, 19.04], [-9.29, -5.36, 7.33], [-9.29, 5.37, 8.29], [-11.62, 4.02, 9.12], [-9.29, -5.36, 10.12], [-9.29, 5.37, 11.07], [-0.0, 0.0, 11.98], [-9.29, -5.37, 12.92], [-9.29, 5.37, 13.87], [-2.37, 12.03, 14.83], [-9.23, -5.4, 15.7], [-9.41, 5.23, 16.68], [-0.15, 0.06, 17.71], [-9.42, -5.3, 18.55], [-8.73, -6.87, 20.73], [-2.32, 6.71, 7.33], [-9.29, -2.68, 8.29], [-2.32, 4.02, 9.12], [-2.32, 6.71, 10.12], [-9.29, -2.68, 11.07], [-2.33, 4.02, 11.98], [-2.32, 6.71, 12.92], [-9.29, -2.68, 13.87], [-2.31, 4.06, 14.84], [-2.33, 6.81, 15.79], [-9.31, -2.75, 16.6], [-2.41, 4.22, 17.92], [-2.4, 7.0, 18.65], [-9.46, -2.55, 19.24], [-2.32, -1.34, 7.33], [-2.32, 9.39, 8.29], [-4.65, 8.05, 9.12], [-2.32, -1.34, 10.12], [-2.32, 9.39, 11.07], [-4.65, 8.05, 11.98], [-2.32, -1.34, 12.92], [-2.32, 9.39, 13.87], [-4.72, 8.04, 14.81], [-2.37, -1.36, 15.94], [-2.3, 9.46, 16.82], [-4.66, 8.08, 17.54], [-2.74, -1.6, 19.12], [-2.39, 10.42, 19.91], [-8.65, 5.37, 30.86], [-2.57, 7.74, 31.07], [-9.31, -6.38, 30.73], [-1.6, 3.49, 30.61], [-3.29, 5.44, 29.09], [-9.57, 3.3, 28.94], [-9.56, -2.98, 28.93], [-7.91, -4.85, 29.05], [-8.71, 5.44, 27.01], [-2.36, 7.5, 27.01], [-9.42, -6.26, 26.85], [-1.75, 3.67, 26.97], [-3.25, 5.44, 25.09], [-9.65, 3.38, 25.08], [-9.55, -2.97, 25.16], [-7.93, -4.86, 25.09], [-8.72, 5.47, 23.1], [-2.36, 7.54, 23.11], [-9.47, -6.33, 23.33], [-1.77, 3.6, 23.13], [-3.27, 5.35, 21.29], [-9.43, 3.19, 21.11], [-9.54, -2.94, 21.72], [-7.67, -4.4, 20.64], [-2.45, 10.74, 30.86], [-5.67, 5.06, 31.07], [-3.11, -1.01, 30.73], [-4.7, 0.81, 30.61], [-6.39, 2.75, 29.09], [-3.38, 8.66, 28.94], [-3.37, 2.38, 28.93], [-1.71, 0.52, 29.05], [-2.52, 10.8, 27.01], [-5.46, 4.82, 27.01], [-3.23, -0.9, 26.85], [-4.85, 0.99, 26.97], [-6.39, 2.75, 25.1], [-3.43, 8.71, 25.07], [-3.39, 2.37, 25.2], [-1.69, 0.53, 25.12], [-2.51, 10.73, 23.1], [-5.45, 4.86, 23.23], [-3.31, -0.97, 23.12], [-4.86, 1.03, 23.1], [-6.46, 2.99, 21.3], [-3.44, 8.31, 20.92], [-3.44, 2.39, 21.39], [-1.9, 0.32, 21.38], [-5.55, 8.06, 30.86], [-8.77, 2.37, 31.07], [-6.21, -3.69, 30.73], [-7.8, -1.87, 30.61], [-9.49, 0.07, 29.09], [-6.47, 5.98, 28.94], [-6.46, -0.3, 28.93], [-4.81, -2.17, 29.05], [-5.62, 8.12, 27.01], [-8.56, 2.13, 27.01], [-6.33, -3.58, 26.85], [-7.95, -1.69, 26.97], [-9.49, 0.07, 25.09], [-6.55, 6.07, 25.1], [-6.47, -0.31, 25.19], [-4.8, -2.17, 25.14], [-5.6, 8.13, 23.1], [-8.57, 2.14, 23.18], [-6.32, -3.55, 22.75], [-7.89, -1.6, 23.14], [-9.51, 0.12, 21.12], [-6.43, 6.04, 21.26], [-6.49, -0.16, 21.42], [-4.8, -2.02, 21.21]], "relaxed_positions_A": [[-6.97, -1.34, 7.33], [-4.64, -2.68, 8.29], [-6.97, -4.02, 9.12], [-6.97, -1.34, 10.12], [-4.65, -2.68, 11.07], [-6.97, -4.02, 11.98], [-6.97, -1.34, 12.92], [-4.65, -2.68, 13.87], [-6.84, -4.09, 14.92], [-6.94, -1.38, 15.9], [-4.66, -2.67, 16.76], [-7.04, -4.12, 17.79], [-6.7, -1.66, 18.95], [-4.57, -3.88, 19.36], [-9.29, 2.69, 7.33], [-6.97, 1.34, 8.29], [-9.29, 0.0, 9.12], [-9.29, 2.68, 10.12], [-6.97, 1.34, 11.07], [-9.3, 0.0, 11.98], [-9.29, 2.68, 12.92], [-6.97, 1.34, 13.87], [-9.28, -0.02, 14.84], [-9.28, 2.65, 15.69], [-6.96, 1.32, 16.56], [-9.12, -0.15, 17.76], [-9.25, 2.54, 18.55], [-6.89, 1.05, 19.16], [-4.64, 2.69, 7.33], [-2.32, 1.34, 8.29], [-4.65, 0.0, 9.12], [-4.65, 2.68, 10.12], [-2.32, 1.34, 11.07], [-4.65, 0.0, 11.98], [-4.65, 2.68, 12.92], [-2.32, 1.34, 13.87], [-4.63, -0.03, 14.8], [-4.7, 2.7, 15.69], [-2.34, 1.5, 16.57], [-4.59, 0.08, 17.6], [-4.61, 2.79, 18.61], [-2.37, 1.3, 19.17], [-6.97, 6.71, 7.33], [-4.64, 5.37, 8.29], [-6.97, 4.02, 9.12], [-6.97, 6.71, 10.12], [-4.65, 5.37, 11.07], [-6.97, 4.02, 11.98], [-6.97, 6.71, 12.92], [-4.65, 5.37, 13.87], [-6.98, 4.15, 14.86], [-7.03, 6.62, 16.79], [-4.55, 5.34, 16.57], [-7.01, 3.85, 17.67], [-8.43, 5.53, 19.58], [-5.3, 5.64, 19.06], [-9.29, -5.36, 7.33], [-9.29, 5.37, 8.29], [-11.62, 4.02, 9.12], [-9.29, -5.36, 10.12], [-9.29, 5.37, 11.07], [-0.0, 0.0, 11.98], [-9.29, -5.37, 12.92], [-9.29, 5.37, 13.87], [-2.36, 12.04, 14.85], [-9.21, -5.4, 15.71], [-9.41, 5.23, 16.71], [-0.17, 0.05, 17.74], [-9.4, -5.3, 18.56], [-8.78, -6.91, 20.71], [-2.32, 6.71, 7.33], [-9.29, -2.68, 8.29], [-2.32, 4.02, 9.12], [-2.32, 6.71, 10.12], [-9.29, -2.68, 11.07], [-2.33, 4.02, 11.98], [-2.32, 6.71, 12.92], [-9.29, -2.68, 13.87], [-2.31, 4.07, 14.85], [-2.33, 6.83, 15.79], [-9.32, -2.73, 16.61], [-2.38, 4.24, 17.93], [-2.38, 7.02, 18.67], [-9.42, -2.57, 19.27], [-2.32, -1.34, 7.33], [-2.32, 9.39, 8.29], [-4.65, 8.05, 9.12], [-2.32, -1.34, 10.12], [-2.32, 9.39, 11.07], [-4.65, 8.05, 11.98], [-2.32, -1.34, 12.92], [-2.32, 9.39, 13.87], [-4.71, 8.05, 14.82], [-2.35, -1.33, 15.96], [-2.28, 9.46, 16.85], [-4.65, 8.08, 17.56], [-2.74, -1.59, 19.16], [-2.37, 10.38, 19.93], [-8.66, 5.34, 30.92], [-2.58, 7.71, 31.14], [-9.32, -6.4, 30.79], [-1.61, 3.46, 30.67], [-3.3, 5.41, 29.16], [-9.58, 3.27, 29.0], [-9.57, -3.01, 28.99], [-7.91, -4.88, 29.11], [-8.72, 5.41, 27.08], [-2.37, 7.47, 27.07], [-9.43, -6.29, 26.91], [-1.76, 3.64, 27.03], [-3.27, 5.4, 25.15], [-9.64, 3.34, 25.12], [-9.54, -3.01, 25.19], [-7.93, -4.88, 25.15], [-8.76, 5.46, 23.15], [-2.37, 7.51, 23.17], [-9.51, -6.35, 23.32], [-1.82, 3.58, 23.15], [-3.29, 5.35, 21.3], [-9.43, 3.2, 21.16], [-9.59, -2.95, 21.77], [-7.74, -4.43, 20.76], [-2.46, 10.71, 30.92], [-5.68, 5.03, 31.14], [-3.12, -1.04, 30.79], [-4.71, 0.78, 30.67], [-6.4, 2.72, 29.16], [-3.38, 8.64, 29.0], [-3.38, 2.35, 28.99], [-1.72, 0.49, 29.11], [-2.53, 10.77, 27.08], [-5.47, 4.79, 27.07], [-3.24, -0.93, 26.91], [-4.86, 0.96, 27.03], [-6.39, 2.72, 25.17], [-3.43, 8.68, 25.12], [-3.38, 2.34, 25.25], [-1.73, 0.49, 25.17], [-2.53, 10.74, 23.15], [-5.47, 4.85, 23.25], [-3.3, -0.97, 23.2], [-4.88, 0.99, 23.14], [-6.46, 2.96, 21.32], [-3.43, 8.31, 21.01], [-3.47, 2.38, 21.42], [-1.93, 0.32, 21.42], [-5.56, 8.03, 30.92], [-8.78, 2.35, 31.14], [-6.22, -3.72, 30.79], [-7.81, -1.9, 30.67], [-9.5, 0.04, 29.16], [-6.48, 5.95, 29.0], [-6.47, -0.33, 28.99], [-4.82, -2.2, 29.11], [-5.62, 8.09, 27.08], [-8.57, 2.11, 27.07], [-6.33, -3.61, 26.91], [-7.96, -1.72, 27.03], [-9.49, 0.03, 25.16], [-6.54, 6.03, 25.14], [-6.48, -0.35, 25.21], [-4.83, -2.19, 25.21], [-5.63, 8.13, 23.16], [-8.57, 2.1, 23.22], [-6.33, -3.56, 22.84], [-7.91, -1.64, 23.18], [-9.51, 0.08, 21.18], [-6.45, 6.05, 21.31], [-6.5, -0.2, 21.47], [-4.84, -2.06, 21.26]], "largest_force_eV_per_A": 0.019}, "notes_on_the_results": {"warnings": ["The joined cell has rearranged, moving an atom of Ag in MgAg by 2.2 Å, and another search could end elsewhere.", "The crystals have begun to react or mix, and the values include that. These atoms have lost at least half of their shortest bonds to their own crystal, and are bonded to the other: 1 Ag of MgAg (from Mg to Ge)."]}, "run_times": ["structure search with the learned potential PET-MAD and D3 (170 atoms): 397 s on 16 vCPUs (Intel Xeon).", "r²SCAN+rVV10 relaxation of a slab in our DFT code, 5 runs (72 to 170 atoms): 106 to 1,533 s each on 16 vCPUs (Intel Xeon).", "r²SCAN+rVV10 single point of a slab in our DFT code, 2 runs (170 atoms): 228 to 262 s each on 60 vCPUs (AMD EPYC).", "r²SCAN+rVV10 single point of a slab in our DFT code, 3 runs (72 to 98 atoms): 200 to 303 s each on 16 vCPUs (Intel Xeon)."]}